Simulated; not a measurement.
{"formula": "YScPdAu", "space_group": "Amm2", "property": "Bader charges", "method": {"name": "r²SCAN, with Bader's analysis of the density", "program": "our DFT code", "known_error": "In our tests on over 100 crystals, our DFT code's and VASP's mean charges of an element differed by 0.01 e in the median, and by about 0.3 e at most, in perchlorates, where our DFT code's match a calculation with all the electrons."}, "notes": ["A Bader charge is not an oxidation state: in a salt it's usually smaller, and in an alloy it also counts how the atoms share the space.", "Our own script averages the atoms' charges, and gives any maximum of the density on a bond between two like atoms of a non-metal or metalloid to those atoms.", "Electrons between the atoms, as in an electride, count as an atom's unless the density has a maximum there.", "The values leave out spin–orbit coupling."], "structure": {"cell": {"a": 4.605, "b": 3.599, "c": 10.261}, "sites": [["Y", "2a", 0, 0, 0], ["Sc", "2b", 0.5, 0, 0.2787], ["Pd", "2a", 0, 0, 0.7296], ["Au", "2b", 0.5, 0, 0.5591]], "relaxed_in": "r²SCAN", "starting_structure": "a calculated one from the Alexandria database"}, "values": {"mean_charges_e": {"Y": 1.7, "Sc": 1.6, "Pd": -1.55, "Au": -1.75}, "mean_basin_volumes_Å3": {"Y": 15.4, "Sc": 12.2, "Pd": 27.7, "Au": 29.7}}, "ground_state": {"method": "r²SCAN", "program": "our DFT code", "energy_above_hull_meV_per_atom": 52, "magnetic_order": "none"}, "run_times": {"this_property": ["Our DFT code, r²SCAN single point with Bader charges (4 atoms, 2,700 k-points): 47 s on 4 vCPUs (AMD EPYC)."]}}